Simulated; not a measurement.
{"material": "amorphous SiO₂/largely crystalline HfO₂ with an oxide layer of 50% Ra and 50% Zr", "family": "dipole layers between amorphous silica and largely crystalline hafnia", "design": {"dopant": "Zr", "codopant": "Ra", "share": 50}, "added_cations_1e14_per_cm2": {"Ra": 3.63, "Zr": 3.63}, "method": "Learned potentials made this structure. NEP89 quenched the two films, and PET-MAD relaxed them, and then, with every mass set to 25 u, melted the middle of the stack at 5000 K, held it at 3200 K for 4.5 ps, cooled it to 1400 K in 9 ps and then to 100 K, and relaxed it. r²SCAN at 500 eV (PAW, Γ point, dipole correction) then relaxed it for up to 12 steps, towards 0.12 eV/Å. Atoms tagged 0 stayed where the potentials put them, and those tagged 2 moved as one body. The undoped stacks' and crystalline oxides' values were calculated beforehand in the DFT code, with the same PAW files. A threshold shift is the vacuum step of a blank, which is the same stack with a layer of HfO₂, less this stack's.", "check_against_measurements": "This method missed its check: for six elements, differences between mean shifts were 0.32 V off, where 0.25 was allowed and predicting no change gives 0.44. That supports a large change's direction, and not its size. The other quantities are unchecked. No measured shift was compared for Ra. No measured shift was compared for Zr.", "limits": "There is no silicon channel, gate metal or fixed charge, and the layer was put at the interface by hand. The potentials have no explicit long-range electrostatics. PET-MAD's energies favour large dipoles more than r²SCAN's do, so it probably exaggerates differences between layers. The slab's free faces can set its gap. The melt's height is fixed by an assumed volume for each oxide, which the added thickness mostly repeats.", "note": "This is one small glass. Its step scatters from glass to glass by 0.6 to 1.2 V, depending on the layer, so only the mean of many is a prediction. A state's shares are as the DFT code divides it among the atoms, and another division would give other shares.", "zero_of_the_shifts": "The blank only adds HfO₂ to HfO₂, which should shift nothing, yet its vacuum step lies 0.26 ± 0.05 V from that of the stack with no layer, for an unknown cause. So the zero of these shifts is unsure by about that much, and those from the blank were mostly more negative than the measured ones.", "threshold_shift_of_all_cells_V": {"mean": -0.737, "standard_error": 0.071, "cells": 128, "mean_from_the_stack_with_no_layer": -0.472}, "r2SCAN": {"vacuum_step_hafnia_less_silica_eV": -0.081, "slab_gap_eV": 3.552, "highest_filled_state_shares": {"Si": 0.0, "O": 0.95, "Hf": 0.05, "Zr": 0.0, "Ra": 0.0}, "lowest_empty_state_shares": {"Si": 0.02, "O": 0.34, "Hf": 0.03, "Zr": 0.58, "Ra": 0.03}, "threshold_shift_V": -0.88, "largest_force_left_eV_per_angstrom": 0.578, "dopants": {"Ra": {"effective_coordination_number": 5.55, "oxygen_bond_angstrom": 2.786, "share_of_its_oxygens_on_Si": 0.19, "share_of_its_oxygens_on_Hf": 0.86}, "Zr": {"effective_coordination_number": 4.34, "oxygen_bond_angstrom": 2.038, "share_of_its_oxygens_on_Si": 0.53, "share_of_its_oxygens_on_Hf": 0.41}}, "Si_O_Si_bridges": 41, "oxygens_on_one_Si": 14, "O_O_bonds": 0}, "structure_from_the_learned_potentials": {"cell_angstrom": [10.5, 10.5, 30.0], "elements": "Si O Si O O Si Si O Si O O O O Si O Si O O O O Si O Si O O Si Si Si O O O O Si O O Si O O O Si O O O Si O Si O O O O O O O Si Si O O O O O O O Si Si Si O Si O O Si O O Hf Hf Hf Hf Hf O O O Hf Hf O Hf Hf O O O O O O Hf O O O O O O Hf Hf O Hf O O O O O O Hf O O O Hf O Hf O Hf Hf O O O O O Hf O Hf O O O O O Hf Hf O Hf Hf O O O O O O O O O O O O O Zr Ra O Ra Ra O Zr O Ra Zr O O O Zr O", "tags": "11110010100100000000010111100001010100101010001010110011000111111111001122212222211122112112121211111212111212122212112122121212122112212111212211111111111111111111", "positions_angstrom": [[6.996, 4.759, 9.295], [4.101, 2.704, 12.023], [9.145, 8.21, 11.133], [7.529, 8.516, 11.272], [0.617, 8.298, 5.976], [5.634, 7.336, 8.657], [5.225, 3.85, 11.632], [6.863, 6.361, 9.107], [6.846, 9.135, 12.663], [8.092, 10.269, 8.053], [0.619, 5.64, 6.112], [4.86, 7.967, 9.956], [3.835, 1.949, 5.486], [0.667, 4.243, 6.942], [4.625, 6.351, 7.831], [8.202, 0.136, 6.458], [4.425, 3.103, 7.728], [7.179, 9.641, 5.646], [0.771, 4.534, 8.541], [8.822, 2.155, 8.687], [4.677, 1.736, 8.566], [5.695, 4.07, 10.073], [8.435, 2.931, 7.32], [1.999, 8.796, 10.101], [6.525, 3.394, 12.45], [7.461, 3.881, 13.677], [3.056, 1.771, 11.17], [1.352, 7.004, 6.572], [7.817, 1.752, 6.335], [5.42, 7.312, 5.485], [9.778, 3.491, 6.62], [8.18, 4.655, 10.39], [3.579, 0.453, 6.129], [4.582, 2.3, 15.031], [2.006, 3.444, 6.51], [2.891, 5.58, 12.034], [9.753, 10.49, 5.978], [1.272, 7.04, 8.206], [2.934, 7.186, 12.273], [5.799, 8.831, 6.051], [2.105, 1.783, 14.122], [2.869, 7.014, 6.024], [1.765, 2.644, 10.638], [7.788, 0.97, 9.101], [6.238, 1.427, 8.89], [0.658, 9.84, 6.474], [9.885, 1.549, 12.706], [2.009, 0.063, 5.919], [0.072, 4.363, 11.156], [0.725, 9.852, 8.083], [8.246, 0.684, 10.621], [5.244, 9.487, 12.567], [3.978, 0.544, 7.707], [3.627, 3.347, 6.332], [6.396, 4.196, 18.186], [9.88, 8.203, 9.689], [5.976, 8.555, 7.644], [4.214, 4.76, 5.733], [7.401, 4.099, 7.843], [6.685, 5.044, 14.46], [7.253, 8.074, 13.82], [3.92, 1.437, 9.906], [9.192, 5.115, 11.533], [1.268, 4.156, 10.072], [8.977, 0.399, 12.051], [4.497, 5.188, 12.196], [0.855, 8.47, 9.017], [8.858, 4.436, 12.99], [4.566, 9.791, 5.568], [4.319, 6.324, 6.228], [9.816, 9.466, 11.962], [2.45, 5.184, 10.503], [6.829, 4.454, 22.984], [9.417, 2.701, 24.082], [4.166, 9.703, 24.075], [9.328, 5.448, 20.746], [9.419, 9.7, 24.08], [8.27, 0.954, 24.508], [5.42, 6.202, 22.499], [2.698, 6.203, 22.694], [1.583, 4.454, 22.986], [5.588, 6.258, 20.416], [0.856, 4.517, 20.846], [0.572, 2.546, 20.185], [9.416, 6.199, 24.081], [5.46, 4.456, 24.458], [6.699, 7.877, 20.932], [1.364, 5.202, 16.891], [0.21, 7.956, 24.448], [7.198, 5.018, 20.835], [10.462, 3.381, 15.257], [1.583, 7.954, 22.978], [6.005, 3.042, 19.34], [8.268, 4.454, 24.51], [4.339, 0.668, 20.374], [0.209, 4.449, 24.456], [9.641, 5.641, 18.774], [9.719, 0.805, 19.653], [2.979, 9.666, 20.411], [4.356, 2.743, 20.525], [1.522, 0.802, 20.934], [6.832, 7.948, 22.98], [4.282, 8.084, 20.139], [2.696, 2.706, 22.698], [8.731, 6.206, 16.446], [7.886, 3.719, 17.752], [1.505, 8.245, 20.877], [0.171, 2.696, 22.5], [8.033, 1.935, 19.342], [7.95, 6.2, 22.688], [7.76, 9.212, 19.077], [5.417, 2.712, 22.499], [6.833, 0.954, 22.98], [2.696, 9.704, 22.687], [10.457, 9.375, 19.954], [5.459, 0.955, 24.447], [5.352, 9.208, 16.384], [6.1, 9.629, 20.028], [8.27, 7.946, 24.508], [9.13, 3.354, 20.278], [7.945, 2.705, 22.693], [3.019, 7.957, 24.505], [10.13, 8.708, 17.956], [4.166, 2.705, 24.084], [1.783, 9.803, 18.854], [1.58, 0.953, 22.98], [6.986, 0.887, 20.73], [3.019, 0.952, 24.506], [2.639, 2.788, 19.539], [0.168, 9.705, 22.494], [5.46, 7.954, 24.451], [8.632, 7.534, 18.25], [6.397, 2.138, 16.052], [3.019, 4.457, 24.515], [4.168, 6.204, 24.084], [10.066, 4.463, 17.048], [5.419, 9.699, 22.492], [7.364, 8.458, 16.636], [5.399, 3.718, 16.977], [7.728, 2.665, 14.698], [0.175, 6.199, 22.501], [9.432, 7.542, 20.271], [0.21, 0.948, 24.454], [7.942, 9.701, 22.698], [6.086, 0.245, 15.301], [2.017, 4.706, 13.107], [4.211, 4.786, 20.512], [5.106, 9.766, 18.198], [7.706, 0.006, 13.024], [0.677, 2.979, 13.526], [9.121, 10.372, 15.95], [0.232, 2.878, 18.159], [2.386, 1.401, 17.29], [3.632, 5.049, 15.365], [7.496, 1.2, 17.471], [7.122, 6.822, 15.351], [9.376, 6.705, 11.739], [2.162, 6.098, 19.208], [3.995, 0.728, 14.019], [5.179, 7.25, 15.803], [3.596, 9.966, 15.435], [2.985, 0.36, 11.994], [3.603, 8.757, 11.238], [6.164, 5.786, 18.468]]}, "structure_after_r2SCAN": {"cell_angstrom": [10.5, 10.5, 30.0], "elements": "Si O Si O O Si Si O Si O O O O Si O Si O O O O Si O Si O O Si Si Si O O O O Si O O Si O O O Si O O O Si O Si O O O O O O O Si Si O O O O O O O Si Si Si O Si O O Si O O Hf Hf Hf Hf Hf O O O Hf Hf O Hf Hf O O O O O O Hf O O O O O O Hf Hf O Hf O O O O O O Hf O O O Hf O Hf O Hf Hf O O O O O Hf O Hf O O O O O Hf Hf O Hf Hf O O O O O O O O O O O O O Zr Ra O Ra Ra O Zr O Ra Zr O O O Zr O", "tags": "11110010100100000000010111100001010100101010001010110011000111111111001122212222211122112112121211111212111212122212112122121212122112212111212211111111111111111111", "positions_angstrom": [[6.993, 4.766, 9.287], [4.067, 2.794, 12.008], [9.188, 8.255, 11.121], [7.582, 8.529, 11.232], [0.617, 8.298, 5.976], [5.634, 7.336, 8.657], [5.196, 3.94, 11.601], [6.863, 6.361, 9.107], [6.827, 9.187, 12.572], [8.092, 10.269, 8.053], [0.619, 5.64, 6.112], [4.848, 7.968, 9.928], [3.835, 1.949, 5.486], [0.667, 4.243, 6.942], [4.625, 6.351, 7.831], [8.202, 0.136, 6.458], [4.425, 3.103, 7.728], [7.179, 9.641, 5.646], [0.771, 4.534, 8.541], [8.822, 2.155, 8.687], [4.677, 1.736, 8.566], [5.679, 4.093, 10.034], [8.435, 2.931, 7.32], [2.03, 8.853, 10.072], [6.49, 3.468, 12.412], [7.4, 4.134, 13.587], [3.049, 1.823, 11.148], [1.352, 7.004, 6.572], [7.817, 1.752, 6.335], [5.42, 7.312, 5.485], [9.778, 3.491, 6.62], [8.204, 4.676, 10.343], [3.579, 0.453, 6.129], [4.061, 2.743, 15.508], [2.006, 3.444, 6.51], [2.872, 5.701, 11.983], [9.753, 10.49, 5.978], [1.272, 7.04, 8.206], [2.938, 7.297, 12.256], [5.799, 8.831, 6.051], [1.894, 2.121, 14.09], [2.869, 7.014, 6.024], [1.824, 2.703, 10.505], [7.788, 0.97, 9.101], [6.238, 1.427, 8.89], [0.658, 9.84, 6.474], [9.814, 1.651, 12.711], [2.009, 0.063, 5.919], [0.087, 4.365, 11.132], [0.725, 9.852, 8.083], [8.25, 0.695, 10.607], [5.283, 9.576, 12.294], [3.978, 0.544, 7.707], [3.627, 3.347, 6.332], [6.332, 4.967, 17.948], [9.91, 8.213, 9.671], [5.976, 8.555, 7.644], [4.214, 4.76, 5.733], [7.401, 4.099, 7.843], [6.744, 5.512, 13.984], [7.002, 8.198, 13.815], [3.974, 1.411, 9.939], [9.213, 5.16, 11.47], [1.296, 4.208, 10.05], [8.993, 0.452, 12.041], [4.459, 5.277, 12.11], [0.886, 8.482, 9.023], [8.885, 4.428, 12.899], [4.566, 9.791, 5.568], [4.319, 6.324, 6.228], [9.855, 9.53, 11.918], [2.422, 5.296, 10.453], [6.48, 5.149, 22.841], [9.067, 3.396, 23.939], [3.817, 10.398, 23.932], [9.077, 6.074, 20.617], [9.069, 10.396, 23.937], [7.92, 1.65, 24.365], [5.071, 6.897, 22.356], [2.349, 6.898, 22.552], [1.233, 5.149, 22.843], [5.344, 6.917, 20.281], [0.591, 5.204, 20.724], [0.329, 3.25, 20.057], [9.066, 6.895, 23.939], [5.111, 5.152, 24.316], [6.349, 8.585, 20.799], [1.039, 5.891, 16.812], [-0.14, 8.651, 24.305], [6.85, 5.612, 20.722], [10.357, 3.834, 15.19], [1.233, 8.65, 22.836], [5.552, 3.778, 18.842], [7.919, 5.149, 24.367], [4.006, 1.345, 20.082], [-0.14, 5.144, 24.313], [9.45, 6.274, 18.68], [9.384, 1.394, 19.546], [2.628, 10.372, 20.301], [4.08, 3.451, 20.258], [1.253, 1.528, 20.789], [6.482, 8.644, 22.837], [3.965, 8.828, 19.978], [2.346, 3.401, 22.556], [8.398, 6.599, 16.381], [7.804, 4.297, 17.834], [1.144, 8.919, 20.757], [-0.178, 3.391, 22.357], [7.8, 2.57, 19.236], [7.601, 6.895, 22.545], [7.332, 9.775, 18.838], [5.067, 3.407, 22.356], [6.483, 1.649, 22.838], [2.346, 10.4, 22.544], [10.098, 9.958, 19.751], [5.109, 1.65, 24.304], [5.102, 9.649, 16.201], [5.727, 10.291, 19.802], [7.92, 8.642, 24.365], [8.865, 4.003, 20.22], [7.596, 3.401, 22.551], [2.67, 8.653, 24.362], [9.736, 9.29, 17.796], [3.817, 3.4, 23.942], [1.426, 10.38, 18.746], [1.231, 1.649, 22.838], [6.603, 1.602, 20.544], [2.67, 1.647, 24.363], [2.369, 3.5, 19.343], [-0.181, 10.4, 22.352], [5.111, 8.649, 24.308], [8.251, 8.075, 18.116], [6.027, 2.686, 16.085], [2.669, 5.152, 24.373], [3.818, 6.9, 23.941], [9.823, 5.048, 16.96], [5.069, 10.395, 22.349], [7.031, 8.863, 16.438], [5.707, 4.849, 16.417], [7.483, 3.057, 14.779], [-0.174, 6.894, 22.358], [9.033, 8.177, 20.128], [-0.14, 1.644, 24.311], [7.593, 10.396, 22.555], [5.737, 0.821, 15.092], [1.933, 4.89, 13.031], [3.946, 5.495, 20.298], [4.761, 10.361, 17.921], [7.72, 0.03, 12.988], [0.462, 3.296, 13.468], [8.66, 10.835, 15.712], [-0.074, 3.464, 18.078], [1.962, 1.869, 17.144], [3.139, 5.541, 15.406], [7.105, 1.771, 17.432], [6.681, 7.002, 15.385], [9.425, 6.734, 11.705], [1.863, 6.9, 19.106], [3.751, 1.226, 14.111], [4.781, 7.66, 15.777], [3.314, 10.272, 15.235], [2.91, 0.503, 12.061], [3.646, 8.858, 11.237], [6.226, 6.566, 18.347]]}, "run_times": ["melt and quench of 2 cells with the learned potential PET-MAD, 64 runs (164 atoms): 1,951 to 5,797 s each on 4 vCPUs (AMD EPYC, Intel Xeon).", "r²SCAN relaxation, 128 runs (164 atoms): 260 to 1,866 s each on 16 vCPUs (AMD EPYC, Intel Xeon).", "HSE06 single point, 4 runs (164 atoms): 632 to 1,075 s each on 16 vCPUs (AMD EPYC, Intel Xeon)."]}